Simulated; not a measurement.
{"formula": "WCo7", "space_group": "Fm-3m", "property": "magnetocrystalline anisotropy and orbital moments", "method": {"name": "r²SCAN with spin–orbit coupling, by second variation with a local stand-in for r²SCAN's exchange–correlation kernel in the spins' response", "program": "dft", "known_error": "We haven't tested its orbital moments against measurements."}, "notes": ["Orbital moments are means over a site's atoms, within atomic spheres, in second variation, and positive where parallel to the atom's spin.", "The finest k-mesh has 432 points, with 61 empty bands and a smearing of 0.1 eV.", "An element's sites are numbered as they come in the structure.", "The remaining notes are on the crystal's structure and ground state.", "r²SCAN puts the magnetic metals Cr, Fe and Co too low in energy beside many of their compounds, so one that has been made can seem unstable, most of all where that element is among its competing phases.", "r²SCAN can give a metal moments that are too large, or that the real one lacks, and can choose the wrong order."], "structure": {"cell": {"a": 7.088}, "sites": [["W", "4a", 0, 0, 0], ["Co", "4b", 0.5, 0.5, 0.5], ["Co", "24d", 0, 0.25, 0.25]], "relaxed_in": "r²SCAN", "starting_structure": "a calculated one from the Alexandria database"}, "values": {"anisotropy_constant_MJ_per_m3": null, "spin_magnetisation_T": 1.15, "orbital_moments_μB": {"spins along a": {"W": 0.02, "Co1": 0.077, "Co2": 0.055}}}, "ground_state": {"method": "r²SCAN", "program": "dft", "energy_above_hull_meV_per_atom": 176, "magnetic_order": "ferromagnetic"}, "notes_on_the_results": {"notes": ["Spin–orbit coupling is added to the collinear state by second variation. In r²SCAN the spin moments within atomic spheres are W −0.38, Co1 2.15, Co2 1.31 μB.", "The crystal and its order are cubic, so to second order in the coupling no direction is favoured. The fourth-order constant that is left isn't calculated. In a metal it is usually some hundredths of a MJ/m³, but can be much more where an atom has a large orbital moment."]}, "run_times": {"this_property": ["r²SCAN single point with force-theorem magnetic anisotropy (8 atoms, 432 k-points, spin-polarised): 40 s on 4 vCPUs (AMD EPYC)."]}}